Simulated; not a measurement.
{"formula": "BaEr2ZnO5", "space_group": "Pnma", "property": "relaxed structure and ground state", "method": {"name": "RPBE", "program": "our DFT code", "in_general": "The crystal is relaxed with density functional theory in our DFT code, a plane-wave PAW code, using RPBE, a GGA functional, with spin. DFT starts from a learned potential's guess (PET-MAD or PET-OMat) where that lies near the starting structure, and from the starting structure too where the guess goes far. A few collinear magnetic orders are tried wherever a moment survives, and the relaxation keeps the starting symmetry unless such an order lowers it. All this is at 0 K, for perfectly ordered crystals, without zero-point energy, spin–orbit coupling, a Hubbard U or long-range dispersion forces.", "caveats": ["Holding 4f in the core can leave false steps in formation energy against La and Lu, which keep it in the valence. We haven't measured them in RPBE. A frozen 4f shell overstates the lanthanides' contraction. In our r²SCAN tests against measured cells, insulators' volumes were typically 2% too large with Pr or Nd and 1 to 2% too small with Dy to Tm, against 0.5% too large with Y, La or Lu.", "Our PAW files hold the 4f electrons of Er in the core, as those of a trivalent ion, so its 4f moments and levels are left out unless a method treats that shell by name."]}, "notes": ["Er is calculated as trivalent, with its 4f electrons held in the core, so their moment and levels are left out. Its PAW file is pslibrary's, regenerated by Quantum ESPRESSO 7.5's atomic code with an added f projector that was set by agreement with VASP.", "Holding 4f in the core can leave false steps in formation energy against La and Lu, which keep it in the valence. We haven't measured them in RPBE. A frozen 4f shell overstates the lanthanides' contraction. In our r²SCAN tests against measured cells, insulators' volumes were typically 2% too large with Pr or Nd and 1 to 2% too small with Dy to Tm, against 0.5% too large with Y, La or Lu."], "values": {"volume_Å3_per_atom": 14.28, "density_g_per_cm3": 7.98, "formation_energy_eV_per_atom": -2.706, "band_gap_eV": 3.08, "least_direct_gap_eV": 3.08, "magnetic_order_without_4f_moments": "none"}, "structure": {"cell": {"a": 12.443, "b": 5.762, "c": 7.169}, "sites": [["Ba", "4c", 0.1024, 0.25, 0.0775], ["Er", "4c", 0.2083, 0.25, 0.6174], ["Er", "4c", 0.4257, 0.25, 0.8997], ["Zn", "4c", 0.3507, 0.25, 0.3081], ["O", "4c", 0.3998, 0.25, 0.5759], ["O", "8d", 0.0668, 0.5003, 0.6601], ["O", "8d", 0.2245, -0.0004, 0.3583]], "relaxed_in": "RPBE", "starting_structure": "a measured one from the Crystallography Open Database", "before_relaxation": {"space_group": "Pnma", "cell": {"a": 12.298, "b": 5.694, "c": 7.045}, "sites": [["Ba", "4c", 0.1011, 0.25, 0.0761], ["Er", "4c", 0.2076, 0.25, 0.6205], ["Er", "4c", 0.4256, 0.25, 0.9001], ["Zn", "4c", 0.3507, 0.25, 0.3073], ["O", "4c", 0.4003, 0.25, 0.5776], ["O", "8d", 0.0688, 0.505, 0.6744], ["O", "8d", 0.225, 0.003, 0.3607]]}}, "measured": ["Measured at an unlisted temperature: a = 12.298 Å, b = 5.694 Å and c = 7.045 Å (Kaduk et al., Journal of Research of the National Institute of Standards and Technology, 1999; COD 1521352). The relaxed volume is 4.2% larger. In the measured cell, the relaxed fractional coordinates put every atom within 0.11 Å of its measured place."], "notes_on_the_results": {"notes": ["Relaxed BaEr₂ZnO₅: space group Pnma, 36 atoms in the primitive cell, 14.28 Å³ per atom, 7.98 g/cm³", "Neighbours: Ba has 11 O at 2.75 to 3.35 Å and 1 Zn at 3.24 Å. Er1 and Er2 have 7 O at 2.30 to 2.40 Å and 1 Zn at 2.84 to 3.07 Å. Zn has 5 O (1 at 2.01, 2 at 2.06 and 2 at 2.16 Å) and 2 Er at 2.84 and 3.07 Å [ZnO₅ square pyramid]. O1 has 1 Zn at 2.01 Å, 2 Er at 2.34 and 2.40 Å and 3 Ba (1 at 2.75 and 2 at 2.88 Å). O2 and O3 have 1 Zn at 2.06 to 2.16 Å, 3 Er at 2.30 to 2.40 Å and 2 Ba at 2.91 to 3.35 Å. The shortest Er–Er distance is 3.38 Å and Ba–Er 3.55 Å.", "Formation energy: −2.706 eV per atom, from bcc Ba (space group Im-3m), hcp Er (space group P6_3/mmc), hcp Zn (space group P6_3/mmc) and O₂ molecules.", "Magnetism: no moments survive from a start with parallel spins. Er's 4f moment is left out, since its 4f electrons are held in the core.", "Band gap (RPBE): 3.08 eV, direct, at Γ."]}, "run_times": {"this_calculation": ["The learned potential PET-OMat, first guess at the structure, which DFT may not use (36 atoms): 7 s on 4 vCPUs (Intel Xeon).", "Our DFT code, RPBE single point, 2 runs (36 atoms): 54 s (24 k-points, spin-polarised) and 57 s (80 k-points) on 4 vCPUs.", "Our DFT code, RPBE relaxation (36 atoms, 24 k-points, 7 steps): 2.1 min on 16 vCPUs (AMD EPYC).", "Our DFT code, RPBE single point with band energies (36 atoms, 16 k-points, bands at 58 k-points): 23 s on 16 vCPUs (AMD EPYC).", "Our DFT code, RPBE single point with band energies, 2 runs (36 atoms, 16 k-points): 54 s (bands at 12 k-points) and 71 s (bands at 15 k-points) on 4 vCPUs (Intel Xeon).", "Together these used 57 vCPU-minutes."]}}